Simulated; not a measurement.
{"formula": "Ag2Sb3Te3Se2", "space_group": "I4/mmm", "property": "electric field gradients and quadrupole couplings", "method": {"name": "r²SCAN+rVV10", "program": "dft", "known_error": "In our tests on 74 crystals, 83 quadrupole couplings of various elements lay typically 10% from the measured ones, and within 25% four times in five, though small ones can be far off."}, "notes": ["The gradients are for atoms at rest. Vzz is the tensor's principal value of largest size. A coupling is the size of eQVzz/h, for the isotope's tabulated quadrupole moment Q (Stone, IAEA, INDC(NDS)-0833, 2021). A site's number counts its element's sites in the structure's order.", "Spin–orbit coupling is left out, which can move the gradients at and beside Sb and Te. In our tests it moved some heavy elements' by next to nothing, and Bi's in Bi₂Se₃ by over half."], "caution": "Some of these results are doubtful; see the notes after them.", "values": {"sites": {"Ag": {"Vzz_1e21_V_per_m2": -1.82, "asymmetry": 0.0}, "Sb1": {"Vzz_1e21_V_per_m2": 16.1, "asymmetry": 0.0, "Vzz_axis": "along c (towards a neighbouring Te)", "isotope": "121Sb", "quadrupole_coupling_size_MHz": 212, "highest_NQR_line_MHz": 63.6}, "Sb2": {"Vzz_1e21_V_per_m2": 3.68, "asymmetry": 0.0, "Vzz_axis": "along c (towards a neighbouring Se)", "isotope": "121Sb", "quadrupole_coupling_size_MHz": 48.3, "highest_NQR_line_MHz": 14.5}, "Te1": {"Vzz_1e21_V_per_m2": -38.3, "asymmetry": 0.0}, "Te2": {"Vzz_1e21_V_per_m2": -27.8, "asymmetry": 0.0}, "Se": {"Vzz_1e21_V_per_m2": 25.0, "asymmetry": 0.0}}}, "structure": {"cell": {"a": 4.392, "c": 29.885}, "sites": [["Ag", "4d", 0, 0.5, 0.25], ["Sb", "2a", 0, 0, 0], ["Sb", "4e", 0, 0, 0.3885], ["Te", "2b", 0, 0, 0.5], ["Te", "4e", 0, 0, 0.105], ["Se", "4e", 0, 0, 0.3015]], "relaxed_in": "r²SCAN+rVV10", "starting_structure": "a calculated one from the Alexandria database"}, "ground_state": {"method": "r²SCAN+rVV10", "program": "dft", "energy_above_hull_meV_per_atom": 93, "magnetic_order": "none"}, "notes_on_the_results": {"notes": ["By Löwdin's projections, Sb1's p orbital along the axis of Vzz holds 0.89 electrons, and the two across it 1.01 each on average; Sb2's p orbital along the axis of Vzz holds 0.85 electrons, and the two across it 0.97 each on average. These counts move charge from anions to cations, so they compare only between sites with like neighbours, and to about 0.03 electron. In our tests an imbalance of under 0.2 electron followed the gradient poorly.", "At Ag, Te1, Te2 and Se, a coarser mesh of k-points may change the gradient by up to a quarter, or by 0.04 × 10²¹ V/m² where it is small."]}, "run_times": {"this_property": ["r²SCAN+rVV10 single point with electric field gradients, 2 runs (10 atoms): 14 s (675 k-points) and 16 s (1,600 k-points) on 16 vCPUs.", "r²SCAN+rVV10 single point (10 atoms, 324 k-points): 68 s on 4 vCPUs (Intel Xeon).", "Together these used 13 vCPU-minutes."]}}